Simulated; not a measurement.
{"formula": "Hg3(BO3)2", "space_group": "R-3c", "property": "band gap under pressure", "method": {"name": "r²SCAN+rVV10, from cells of slightly less and more volume with the shape and atoms relaxed, at 0 K", "program": "dft", "known_error": "In our tests of r²SCAN on nine mostly stiff crystals without moments, the gap's dE/d ln V was on average 1.0 eV from the measured one and its dE/dP 7 meV per GPa, though a soft crystal's error per GPa can be many times that."}, "notes": ["Its molecules, chains or layers are only weakly bound to one another, so the modulus, and any slope per GPa, is rough.", "The slopes leave out spin–orbit coupling, which can change them.", "The remaining notes are on the crystal's structure and ground state.", "The gap in r²SCAN+rVV10 is typically 20 to 30% too narrow, by our tests."], "caution": "The crystal's structure or ground state is in some doubt; see the notes after the results.", "structure": {"cell": {"a": 8.983, "c": 12.519}, "sites": [["Hg", "18e", 0.358, 0, 0.25], ["B", "12c", 0, 0, 0.1149], ["O", "36f", 0.0768, 0.1761, 0.3855]], "relaxed_in": "r²SCAN+rVV10", "starting_structure": "a measured one from the Crystallography Open Database"}, "values": {"gap_slope_with_pressure_meV_per_GPa": -56.3, "gap_slope_with_log_volume_eV": 2.06, "least_direct_gap_slope_with_log_volume_eV": 1.21, "hydrostatic_bulk_modulus_GPa": 36.6}, "ground_state": {"method": "r²SCAN+rVV10", "program": "dft", "energy_above_hull_meV_per_atom": 0, "band_gap_eV": 2.93, "band_gap_with_spin_orbit_eV": 2.95, "magnetic_order": "none"}, "notes_on_the_results": {"notes": ["With 2% less and more volume (steps of 0.02 in ln V), and the shape and atoms relaxed, the pressure changes by +0.80 and −0.67 GPa, which is a bulk modulus of 36.6 GPa. Each 1% of volume changes a by −0.04% and c by 1.08%.", "The r²SCAN+rVV10 gap changes by −39 meV when squeezed and by +44 meV when stretched, so dE/d ln V is 2.06 eV and dE/dP is −56.3 meV per GPa.", "The least direct gap changes by −23 meV when squeezed and by +26 meV when stretched, so its dE/d ln V is 1.21 eV and its dE/dP is −33.2 meV per GPa.", "The remaining notes are on the crystal's structure and ground state.", "Learned potentials relaxed some other structures of this formula and put them higher, and DFT didn't calculate them, so one may still be lower."]}, "run_times": {"this_property": ["r²SCAN+rVV10 relaxation in a fixed cell, 5 runs (22 atoms, 175 k-points): from 9 s (1 step) to 21 s (6 steps) on 16 vCPUs (AMD EPYC), summing to 74 s.", "r²SCAN+rVV10 single point with band energies, 3 runs (22 atoms, 32 k-points, bands at 26 k-points): 6 to 8 s each on 16 vCPUs (AMD EPYC), summing to 22 s.", "Together these used 26 vCPU-minutes."]}}